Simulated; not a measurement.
{"formula": "Y4SiN3", "space_group": "P6_3/mmc", "property": "electric field gradients and quadrupole couplings", "method": {"name": "r²SCAN", "program": "dft", "known_error": "In our tests on 74 crystals, 83 quadrupole couplings of various elements lay typically 10% from the measured ones, and within 25% four times in five, though small ones can be far off."}, "notes": ["The gradients are for atoms at rest. Vzz is the tensor's principal value of largest size. A coupling is the size of eQVzz/h, for the isotope's tabulated quadrupole moment Q (Stone, IAEA, INDC(NDS)-0833, 2021). A site's number counts its element's sites in the structure's order."], "caution": "Some of these results are doubtful; see the notes after them.", "values": {"sites": {"Y1": {"Vzz_1e21_V_per_m2": -0.07, "asymmetry": 0.0}, "Y2": {"Vzz_1e21_V_per_m2": 0.03}, "Si": {"Vzz_1e21_V_per_m2": -9.56, "asymmetry": 0.0}, "N1": {"Vzz_1e21_V_per_m2": 0.3, "asymmetry": 0.0, "Vzz_axis": "along c", "isotope": "14N", "quadrupole_coupling_size_MHz": 0.147, "highest_NQR_line_MHz": 0.11}, "N2": {"Vzz_1e21_V_per_m2": 0.17, "asymmetry": 0.0, "Vzz_axis": "along c", "isotope": "14N", "quadrupole_coupling_size_MHz": 0.082, "highest_NQR_line_MHz": 0.062}}}, "structure": {"cell": {"a": 3.486, "c": 25.508}, "sites": [["Y", "4e", 0, 0, 0.1624], ["Y", "4f", "1/3", "2/3", 0.054], ["Si", "2c", "1/3", "2/3", 0.25], ["N", "2a", 0, 0, 0], ["N", "4f", "1/3", "2/3", 0.6125]], "relaxed_in": "r²SCAN", "starting_structure": "a calculated one from the Open Quantum Materials Database"}, "ground_state": {"method": "r²SCAN", "program": "dft", "energy_above_hull_meV_per_atom": 115, "magnetic_order": "none"}, "notes_on_the_results": {"notes": ["By Löwdin's projections, N1's p orbital along the axis of Vzz holds 1.42 electrons, and the two across it 1.43 each on average; N2's p orbital along the axis of Vzz holds 1.42 electrons, and the two across it 1.42 each on average. These counts move charge from anions to cations, so they compare only between sites with like neighbours, and to about 0.03 electron. In our tests an imbalance of under 0.2 electron followed the gradient poorly.", "At Y1, Y2 and Si, a coarser mesh of k-points may change the gradient by up to a quarter, or by 0.04 × 10²¹ V/m² where it is small.", "At Y2 the asymmetry comes out as 0.00. Only Vzz is given as a value, and it shows only that the gradient is near zero, since in a metal so small a one may be mostly the k-mesh's noise."]}, "run_times": {"this_property": ["r²SCAN single point with electric field gradients (16 atoms, 972 k-points): 9 s on 16 vCPUs (AMD EPYC).", "r²SCAN single point with electric field gradients (16 atoms, 392 k-points): 20 s on 4 vCPUs (AMD EPYC).", "r²SCAN single point (16 atoms, 392 k-points): 27 s on 4 vCPUs (AMD EPYC).", "Together these used 5.5 vCPU-minutes."]}}